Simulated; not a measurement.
{"formula": "Al2TeS4", "space_group": "I4/m", "property": "lattice thermal conductivity", "of": {"temperature_K": 300}, "method": {"name": "the phonons' Boltzmann equation with three-phonon, four-phonon and isotope scattering, and wave-like tunnelling between branches, on forces from r²SCAN", "program": "The DFT code, phono3py 4.13 and FourPhonon 1.3, with our own scripts for the force constants", "known_error": "In our test of r²SCAN near 300 K on 44 crystals that are bonded in three dimensions, it lay typically 13% above single crystals' measured values and 50% above polycrystals', and one in ten was off by a factor of 2."}, "notes": ["The crystal is taken as perfectly ordered, and any mixing of its elements on one kind of site, as in a solid solution, would usually lower the conductivity, and greatly if their masses differ widely.", "The conductivity is a mean over directions, for the perfect lattice as it is at 0 K, whether or not that survives to this temperature.", "The force constants were fitted to the forces in 148 randomly displaced supercells, with Born charges found by perturbation theory with r²SCAN.", "The strongest bonds set the cubic forces' share, which says little of a loosely held atom.", "The carriers' medians are weighted by the heat that each mode carries, and that of the free path needn't be the product of the other two. These medians follow whichever modes still carry the heat, so more scattering can raise them.", "Branches are counted from the lowest at each wavevector.", "The phonons' mesh has 1,782 wavevectors, and a listed mode's share of the heat is that of all its equivalent wavevectors together. The modes nearest Γ also stand for the longer waves that the mesh misses, so their shares, and those of the lowest frequencies, depend on the mesh.", "Tunnelling between branches is in the conductivity, and is left out of the shares of the heat and of the medians.", "Wavevectors q are in the reciprocal axes of the conventional cell.", "The values leave out spin–orbit coupling.", "The remaining notes are on the crystal's structure and ground state.", "The gap in r²SCAN is typically 20 to 30% too narrow, by our tests."], "structure": {"cell": {"a": 7.426, "c": 6.078}, "sites": [["Al", "4d", 0, 0.5, 0.25], ["Te", "2a", 0, 0, 0], ["S", "8h", 0.152, 0.3308, 0]], "relaxed_in": "r²SCAN", "starting_structure": "a calculated one from the Alexandria database"}, "values": {"conductivity_W_per_m_K": 6.6, "conductivity_by_axis_W_per_m_K": {"a": 5.5, "b": 5.5, "c": 8.8}, "isotopically_pure_conductivity_W_per_m_K": 6.7, "conductivity_in_100_nm_grains_W_per_m_K": 3.9, "conductivity_by_axis_within_one_100_nm_grain_W_per_m_K": {"a": 3.4, "b": 3.4, "c": 4.9}, "frequency_below_which_heat_is_carried_in_100_nm_grains_cm-1": {"50%": 70, "90%": 231}, "percent_of_heat_by_the_lowest_three_branches_in_100_nm_grains": 60, "lattice_thermal_diffusivity_mm2_per_s": 4.4, "isochoric_heat_capacity_MJ_per_m3_K": 1.5, "heat_carriers": {"median_free_path_nm": 56, "median_speed_km_per_s": 2.5, "median_lifetime_ps": 22, "percent_of_heat_capacity_that_carries_half_the_heat": 1.3}, "frequency_below_which_heat_is_carried_cm-1": {"50%": 51, "90%": 182}, "percent_of_heat_by_frequency_cm-1": {"0 to 50": 49, "50 to 100": 27, "100 to 150": 10, "150 to 200": 5, "200 to 250": 3, "250 to 300": 2, "over 300": 3}, "percent_of_heat_by_branch": {"1": 19, "2": 24, "3": 31, "4": 3, "5": 3, "6": 3, "7 to 21": 16}, "modes_that_carry_the_most_heat": [{"branch": 3, "at": "q = (1/9, 0, 1/11)", "equivalent_wavevectors": 8, "frequency_cm-1": 33, "speed_km_per_s": 4.9, "lifetime_ps": 76, "percent_of_heat": 4.9}, {"branch": 3, "at": "q = (0, 0, 1/11)", "equivalent_wavevectors": 2, "frequency_cm-1": 28, "speed_km_per_s": 5.5, "lifetime_ps": 170, "percent_of_heat": 4.0}, {"branch": 3, "at": "q = (1/9, 1/9, 1/11)", "equivalent_wavevectors": 8, "frequency_cm-1": 37, "speed_km_per_s": 4.5, "lifetime_ps": 53, "percent_of_heat": 2.7}, {"branch": 2, "at": "q = (1/9, 0, 0)", "equivalent_wavevectors": 4, "frequency_cm-1": 13, "speed_km_per_s": 2.7, "lifetime_ps": 200, "percent_of_heat": 2.4}, {"branch": 2, "at": "q = (1/9, 0, 1/11)", "equivalent_wavevectors": 8, "frequency_cm-1": 22, "speed_km_per_s": 3.0, "lifetime_ps": 86, "percent_of_heat": 2.1}, {"branch": 3, "at": "q = (1/9, 0, 0)", "equivalent_wavevectors": 4, "frequency_cm-1": 21, "speed_km_per_s": 4.1, "lifetime_ps": 68, "percent_of_heat": 1.8}, {"branch": 1, "at": "q = (1/9, 0, 1/11)", "equivalent_wavevectors": 8, "frequency_cm-1": 17, "speed_km_per_s": 2.3, "lifetime_ps": 110, "percent_of_heat": 1.7}, {"branch": 1, "at": "q = (1/9, 1/9, 1/11)", "equivalent_wavevectors": 8, "frequency_cm-1": 23, "speed_km_per_s": 2.6, "lifetime_ps": 95, "percent_of_heat": 1.6}], "heat_capacity_weighted_anharmonic_linewidth_percent_of_frequency": 1.8, "cubic_forces_at_classical_thermal_displacements_percent_of_harmonic": 16, "four_phonon_percent_of_heat_carrying_phonons_scattering": 8, "tunnelling_percent_of_conductivity": 2}, "ground_state": {"method": "r²SCAN", "program": "dft", "energy_above_hull_meV_per_atom": 21, "magnetic_order": "none"}, "notes_on_the_results": {"notes": ["The conductivity would be 8% higher without four-phonon scattering, and 1% lower in the relaxation-time approximation.", "Our own correction for the longest sound waves, which phono3py's mesh samples poorly, gives 11% of the conductivity.", "The grains' walls are taken to scatter every phonon. The conductivity in grains includes 0.15 W/(m K) of tunnelling, which was calculated again with the walls' scattering added to the modes' widths. The values by axis within one grain include tunnelling.", "By the fitted force constants, the lowest optical mode at Γ is 110 cm⁻¹, moving the atoms mostly perpendicular to c, with 56% of its kinetic energy on Te, 30% on S and 14% on Al; and the lowest mode of the waves that double the cell, at q = (1/2, 0, 1/2), is 54 cm⁻¹, moving the atoms mostly perpendicular to c, with 70% of its kinetic energy on Te and 21% on S. A mode can be low because its atoms are heavy, so these shares needn't show which atom is held most loosely.", "A separate calculation of its harmonic spectrum, by frozen waves, found no imaginary mode at its own wavevectors."]}, "run_times": {"this_property": ["Drawing of randomly displaced supercells: 1 s on 4 vCPUs (AMD EPYC).", "r²SCAN single point, 130 runs: from 7 s (21 atoms, 12 k-points) to 24 s (35 atoms, 9 k-points) on 4 vCPUs (AMD EPYC), summing to 35 min.", "r²SCAN single point, 22 runs: from 6 s (28 atoms, 18 k-points) to 14 s (35 atoms, 12 k-points) on 16 vCPUs (AMD EPYC), summing to 3.0 min.", "r²SCAN DFPT permittivity and Born charges with their ground state (7 atoms, 96 k-points, further k-points of its own for the field's response): 7 s on 16 vCPUs (AMD EPYC).", "phono3py and FourPhonon, phonon Boltzmann transport with three-phonon scattering and randomly sampled four-phonon processes, after a fit of force constants to given forces (7 atoms, 1,782 three-phonon q-points): 4.9 min on 16 vCPUs (Intel Xeon).", "Together these used 4.5 vCPU-hours."]}}